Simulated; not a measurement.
{"formula": "La4S7", "space_group": "I-42m", "property": "optical response and colour of a metal", "method": {"name": "r²SCAN", "program": "dft", "known_error": "In our tests on 21 metals, its reflectance near 633 nm missed the measured one by 4 percentage points in the median, but by 19 to 28 in copper, TiN and AuAl₂, and in an earlier test by 38 in VN."}, "notes": ["The spectrum is that of independent particles, without local fields or spin–orbit coupling. The free electrons' damping isn't calculated, but taken as 0.1 eV. The transitions between bands are smeared by 0.1 eV, and their lifetimes, which would smooth peaks and dips, are left out.", "A reflectance is a flat surface's at normal incidence, and the colour is that of its mirror reflection in daylight. They and ε are means over polarisations. The film is free-standing and has that mean ε, and the sunlight is AM1.5G. The sphere is far smaller than the wavelength, and a value for a range is a mean over photon energy. The dip is the lowest clear local minimum from 390 to 750 nm, and its place is only rough.", "r²SCAN misplaces the f levels of La, so the transitions from or to them are unreliable.", "The lowest plasmon is taken as the first energy at which ε₁ rises through zero with an ε₂ under 2, or under 5 if that zero is sharp. The strongest peak of energy loss can lie far higher."], "values": {"unscreened_plasma_energy_of_free_electrons_eV": 3.37, "least_unscreened_plasma_energy_over_polarisations_eV": 0.07, "polarisation_of_plasmon_and_onset": "across c", "lowest_plasmon_eV": 1.58, "interband_onset_eV": null, "width_of_clear_window_above_plasmon_eV": 1.01, "reflectance_percent": {"450 nm": 21, "550 nm": 16, "633 nm": 12, "650 nm": 12}, "permittivity_at_633_nm": {"ε1": 4.5, "ε2": 0.68}, "dip_in_reflectance": {"wavelength_nm": 720, "reflectance_percent": 10}, "interband_ε2": {"0.5 eV": 0.9, "0.75 eV": 0.28, "1 eV": 0.19, "1.25 eV": 0.27, "1.5 eV": 0.38, "2 eV": 0.54, "3 eV": 1.9, "5 eV": 7.9}, "colour_CIELAB": {"L*": 47, "a*": -2, "b*": -10, "C*": 10}, "sunlight_absorbed_by_an_opaque_piece_percent": 66, "daylight_through_a_10_nm_film_percent": 86, "width_of_hyperbolic_range_eV": 1.18, "absorption_of_a_small_sphere_in_water_um2_per_um3": {"400 to 700 nm": 3.8, "700 to 1350 nm": 19}, "mean_interband_ε2_from_800_to_2500_nm": 0.32}, "structure": {"cell": {"a": 5.756, "c": 16.276}, "sites": [["La", "8i", 0.2451, 0.2451, 0.1362], ["S", "2a", 0, 0, 0], ["S", "4c", 0, 0.5, 0], ["S", "8i", 0.2419, 0.2419, 0.319]], "relaxed_in": "r²SCAN", "starting_structure": "a calculated one from the Alexandria database"}, "ground_state": {"method": "r²SCAN", "program": "dft", "energy_above_hull_meV_per_atom": 75, "magnetic_order": "none"}, "notes_on_the_results": {"notes": ["The free electrons' plasma energy is 3.37 eV (4.1 across c and 0.1 along c). The plasmon is given for light polarised across c, where the crystal conducts best. With the transitions between bands, the lowest plasmon lies at 1.58 eV, where that polarisation's ε₁ rises through zero and ε₂, with the free electrons' part, is 0.93. By axis, the lowest plasmons are: 1.58 eV across c and none under 8 eV (a zero at 6.80 eV is too damped) along c.", "Up to 8 eV, the mean ε₂ of the transitions between bands has a local peak of 9.9 at 6.4 eV. For light polarised across c, the ε₂ of the transitions between bands is already over 1 at 0.3 eV, the lowest energy that is looked at, so no onset is given. But it falls under 1 higher up. Counting only energies below 5 eV, it stays there longest from 0.55 eV, and that stretch ends at 2.59 eV. It stays under 1 from the plasmon up to 2.59 eV, which is a clear window of 1.01 eV.", "At 633 nm, by axis, ε is 2.7 + 0.89i across c and 8.0 + 0.26i along c. Depending on the polarisation, it reflects 7% across c and 23% along c, a contrast of 16 points.", "Between 0.5 and 5 eV, a small sphere of it in water absorbs with its most prominent peak at 1.30 eV, where its cross-section for each volume is 86 μm² per μm³ and ε is −3.5 + 1.1i for the polarisation that absorbs most. The sphere's plasmon needs ε₁ near −3.5 and a small ε₂.", "From 0.3 eV, the lowest energy that is looked at, to 1.48 eV the crystal is hyperbolic: ε₁ is negative for one polarisation and positive for another, and in both larger in size than ε₂. The loss matters least at 0.88 eV, where ε is −16 + 2.8i across c and 7.2 + 0.02i along c. Its upper end is set by the negative ε₁, and just beyond it ε is −0.89 + 0.96i across c."]}, "run_times": {"this_property": ["r²SCAN single point with independent-particle optics (11 atoms, 243 k-points, 167 bands, k·p interpolation between the k-points): 1.7 min on 4 vCPUs (AMD EPYC)."]}}